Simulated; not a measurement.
{"formula": "Y3SbP2", "space_group": "P-3m1", "property": "Bader charges", "method": {"name": "r²SCAN, with Bader's analysis of the density", "program": "our DFT code", "known_error": "In our tests on over 100 crystals, our DFT code's and VASP's mean charges of an element differed by 0.01 e in the median, and by about 0.3 e at most, in perchlorates, where our DFT code's match a calculation with all the electrons."}, "notes": ["Sites are numbered by element in the order of the structure's list, and are given only where an element's atoms differ by 0.05 e or more.", "A Bader charge is not an oxidation state: in a salt it's usually smaller, and in an alloy it also counts how the atoms share the space.", "Our own script averages the atoms' charges, and gives any maximum of the density on a bond between two like atoms of a non-metal or metalloid to those atoms.", "Electrons between the atoms, as in an electride, count as an atom's unless the density has a maximum there.", "The values leave out spin–orbit coupling."], "values": {"mean_charges_e": {"Y": 1.81, "Sb": -1.63, "P": -1.9}, "charges_of_unlike_sites_e": {"Y1": 1.87, "Y2": 1.79}, "mean_basin_volumes_Å3": {"Y": 15.6, "Sb": 39.3, "P": 31.9}}, "structure": {"cell": {"a": 4.107, "c": 10.28}, "sites": [["Y", "1a", 0, 0, 0], ["Y", "2d", "1/3", "2/3", 0.3109], ["Sb", "1b", 0, 0, 0.5], ["P", "2d", "1/3", "2/3", 0.8421]], "relaxed_in": "r²SCAN", "starting_structure": "a calculated one from the Open Quantum Materials Database"}, "ground_state": {"method": "r²SCAN", "program": "our DFT code", "energy_above_hull_meV_per_atom": 33, "magnetic_order": "none"}, "run_times": {"this_property": ["Our DFT code, r²SCAN single point with Bader charges (6 atoms, 576 k-points): 9 s on 4 vCPUs (AMD EPYC)."]}}